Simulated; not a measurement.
{"formula": "CeYO2Br2", "space_group": "P4mm", "property": "one free layer's structure and bands, and the energy to peel it off the crystal", "method": {"name": "r²SCAN+rVV10", "program": "dft", "known_error": "Layers with moments or a Hubbard U are all but untested against measurement, and in our tests of r²SCAN+rVV10 on others its exfoliation energies lay within the wide scatter of measurements for three crystals and 35% under the one measurement for a fourth, the gaps of 11 monolayers were on average a fifth narrower than tunnelling spectra give on a substrate (which itself narrows them), and the ionisation energies of three dichalcogenides were within 0.15 eV of the usual values on a substrate, so that with the narrow gaps their affinities came out 0.4 to 0.6 eV too large, while wide-gap BN's ionisation energy was 1.5 eV too small."}, "notes": ["A layer's two faces differ, and the crystal's layers all point one way, so the free layer's energy includes that of the field across it, which the crystal lacks.", "The shortest contact between the crystal's layers is Br–Br.", "The layer was relaxed with about 14 Å of vacuum between its images, keeping its symmetry, and wasn't tested for distortions or unstable vibrations. Its cell is converged to about 0.3% by its stress, with any steps made between relaxations in fixed cells.", "The space group and the ground state are the bulk crystal's, as are the sizes of the errors in the later notes, though their warnings about the method hold for the layer too.", "The remaining notes are on the crystal's structure and ground state.", "r²SCAN leaves the 4f electron of trivalent Ce at the Fermi level, which can make an insulator a metal. A partly filled 4f shell has several states in r²SCAN, and a calculation can end in one that is up to 0.1 eV per atom above the lowest.", "Beside the open 4f shell of trivalent Ce, Eu or Yb, the gap in r²SCAN+rVV10 usually opens at the 4f levels, and was 4 to 8 times too narrow in our tests on five oxides.", "r²SCAN+rVV10 can choose the wrong magnetic order, or give one to a crystal that really has none."], "caution": "Some of these results are doubtful; see the notes after them.", "values": {"exfoliation_energy_meV_per_Å2": 19.5, "exfoliation_energy_meV_per_atom": 51, "layer_band_gap_eV": null, "layer_thickness_between_outermost_nuclei_Å": 5.64, "layer_strain_when_freed_percent": {"least": -1.2, "greatest": -0.9}, "layer_spacing_in_the_crystal_Å": 7.9, "shortest_contact_between_layers_Å": 3.69}, "structure": {"free_layer": {"layer_group_in_its_standard_setting": "p4mm", "cell": {"a": 5.525, "b": 5.525, "gamma": 90.33}, "columns": ["element", "x", "y", "height_Å", "moment_within_its_sphere_μB"], "atoms": [["Ce", 0.0, 0.0, 1.17, 0.93], ["Ce", 0.5, 0.5, 1.17, -0.93], ["Y", 0.0, 0.5, -1.186, 0.0], ["Y", 0.5, 0.0, -1.186, 0.0], ["O", 0.25, 0.25, -0.097, 0.0], ["O", 0.75, 0.75, -0.097, 0.0], ["O", 0.25, 0.75, -0.079, 0.0], ["O", 0.75, 0.25, -0.079, 0.0], ["Br", 0.0, 0.0, -2.821, 0.0], ["Br", 0.5, 0.5, -2.821, 0.0], ["Br", 0.0, 0.5, 2.821, 0.0], ["Br", 0.5, 0.0, 2.821, 0.0]], "relaxed_in": "r²SCAN+rVV10"}, "bulk_crystal": {"cell": {"a": 3.949, "c": 7.898}, "sites": [["Ce", "1a", 0, 0, 0], ["Y", "1b", 0.5, 0.5, 0.2943], ["O", "2c", 0.5, 0, 0.1585], ["Br", "1a", 0, 0, 0.4973], ["Br", "1b", 0.5, 0.5, 0.8031]], "relaxed_in": "r²SCAN+rVV10", "starting_structure": "a calculated one from the Open Quantum Materials Database"}}, "ground_state": {"method": "r²SCAN+rVV10", "program": "dft", "energy_above_hull_meV_per_atom": 20, "magnetic_order": "antiferromagnetic", "kind_of_order_is_decided_in_this_method": false}, "notes_on_the_results": {"notes": ["Those differ slightly, which adds to the error of any difference between the runs, and can by itself fail a check.", "The layer's electrons settled in another state when its bands were calculated, so no gap is given.", "The free layer keeps the order of spins that it has within the crystal, which may differ from the crystal's as a whole, and no other was tried.", "The cell given is the layer's magnetic one, with 2 times the area of its chemical cell.", "Another pattern of opposed spins may be lower in the crystal.", "The layer keeps about the crystal's gap, which suggests that its f electrons fill the same orbitals. If they don't, the exfoliation energy may be far off.", "The remaining notes are on the crystal's structure and ground state.", "The magnetic order is undecided, since the lowest states are too close to rank with confidence.", "The gap depends on the order: in r²SCAN+rVV10 and on the same k-points, another state, with a net moment of 1.0 μB per formula unit, has a gap that is 0.23 eV narrower."]}, "run_times": {"this_property": ["r²SCAN+rVV10 single point, 2 runs (12 atoms, 180 k-points, spin-polarised): 61 to 77 s each on 16 vCPUs (Intel Xeon).", "r²SCAN+rVV10 single point, 2 runs (12 atoms, 36 k-points, spin-polarised, cell with vacuum): 4.8 to 4.9 min each on 4 vCPUs (Intel Xeon).", "r²SCAN+rVV10 single point (12 atoms, 36 k-points, spin-polarised, cell with vacuum): 3.1 min on 16 vCPUs (Intel Xeon).", "r²SCAN+rVV10 relaxation in a fixed cell, 7 runs (12 atoms, 36 k-points, spin-polarised, cell with vacuum): from 1.8 min (5 steps) to 4.3 min (6 steps) on 16 vCPUs (Intel Xeon), summing to 20 min.", "Together these used 7.5 vCPU-hours."]}}